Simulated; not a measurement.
{"formula": "EuGeF6", "space_group": "Fm-3m", "property": "magnetic ground state among collinear orders", "method": {"name": "r²SCAN", "program": "dft", "known_error": "On compounds whose moments are Eu's in our tests, it told rightly whether a magnet has a net moment or is an antiferromagnet in 40 of 65, gave a net moment to 25 of the 51 antiferromagnets, and gave moments to all 6 that have no magnetic order. Its competing phases and elements may have used any of our builds. Put on one zero, their energies agreed within 0.13 meV per atom in nine of ten, but about one magnetic run in fifty ended in another state."}, "notes": ["The moments are spins alone, and a site's is that within a sphere whose radius is about 0.4 of its atom's shortest bond.", "r²SCAN can make the volume of a compound of divalent Eu 5% too small.", "Going by its formulas, the lowest mixture of competing phases holds more trivalent Eu than the crystal does. r²SCAN binds that ion too weakly, and so puts the crystal too low against that mixture, by up to about 50 meV per atom.", "r²SCAN puts europium's filled 4f states too high, so the real gap may be much wider than r²SCAN's."], "caution": "Some of these results are doubtful; see the notes after them.", "values": {"magnetic_order": "ferromagnetic", "kind_of_order_is_decided_in_this_method": true, "net_moment_μB_per_formula_unit": 7.0, "magnetisation_T": 0.54, "site_moments_μB": {"Eu": 6.75}, "list_of_orders": [{"order": "parallel spins", "energy_meV_per_magnetic_atom": 0}, {"order": "spins opposed in half of the Eu–Eu pairs at 5.96 Å", "energy_meV_per_magnetic_atom": 1.1}, {"order": "spins opposed in 2/3 of the Eu–Eu pairs at 5.96 Å", "energy_meV_per_magnetic_atom": 1.1}]}, "structure": {"cell": {"a": 8.434}, "sites": [["Eu", "4a", 0, 0, 0], ["Ge", "4b", 0.5, 0.5, 0.5], ["F", "24e", 0.2862, 0, 0]], "relaxed_in": "r²SCAN", "starting_structure": "a calculated one, made by putting other elements into a structure from the Materials Project or the Crystallography Open Database and relaxing it with the learned potential PET-OMat"}, "ground_state": {"method": "r²SCAN", "program": "dft", "energy_above_hull_meV_per_atom": 42}, "notes_on_the_results": {"notes": ["By their coarse meshes of k-points, the list's energies can be several meV off.", "Another structure of this formula, one built by analogy with a form of BaGeF₆, in space group R-3m, lies 39 meV per atom below the crystal.", "This is the lowest state found from three collinear starts. The list's distances and energies, per Eu, are from rougher runs with fewer k-points, on the structure relaxed from parallel spins. With the full k-points, and relaxed only where that promised a gain, the best other state lies 1.1 meV per Eu higher."]}}